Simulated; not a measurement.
{"formula": "In3GaO6", "space_group": "Ia-3", "property": "quasiparticle band gap", "method": {"name": "G₀W₀ from r²SCAN, without phonons or spin–orbit coupling, but for the values that name the coupling", "program": "dft", "known_error": "In our tests on 25 oxides such as SnO₂, CaO and LaAlO₃, G₀W₀ from r²SCAN missed 12 measured band gaps by 0.4 eV on average, either way, and lay 0.3 above 13 edges of absorption."}, "notes": ["For the gap with spin–orbit coupling, each band edge is moved as the coupling moves it in r²SCAN.", "Excitons absorb light below this gap: by some tens of meV in a covalent semiconductor, by up to several tenths of an eV in an oxide, and by 1 to 4 eV where molecular ions or separate groups, such as NO₂⁻ or VO₄³⁻, hold them.", "The DFT code gives the quasiparticle levels, and our own scripts extrapolate them in plane waves and k-points and interpolate them onto a denser mesh of k-points.", "Coordinates of k are in the reciprocal axes of the conventional cell."], "caution": "Some of these results are doubtful; see the notes after them.", "structure": {"cell": {"a": 9.935}, "sites": [["In", "24d", 0.2864, 0, 0.25], ["Ga", "8a", 0, 0, 0], ["O", "48e", 0.0868, 0.1331, 0.6291]], "relaxed_in": "r²SCAN", "starting_structure": "an ordered model of a disordered alloy, made by putting other elements into a structure from the Materials Project or the Crystallography Open Database and relaxing it with the learned potential PET-OMat"}, "values": {"band_gap_eV": 3.07, "gap_type": "indirect", "valence_top_at": "H", "conduction_bottom_at": "Γ", "least_direct_gap_eV": 3.15, "least_direct_gap_at": "Γ", "numerical_error_eV": 0.08, "quasiparticle_weight_at_valence_top": 0.77, "quasiparticle_weight_at_conduction_bottom": 0.84, "gap_between_the_same_states_in_r²SCAN_eV": 1.81, "gap_between_the_same_states_with_bare_exchange_eV": 10.3, "band_gap_with_spin_orbit_eV": 3.07, "gap_type_with_spin_orbit": "indirect, but nearly direct", "least_direct_gap_with_spin_orbit_eV": 3.14}, "ground_state": {"method": "r²SCAN", "program": "dft", "energy_above_hull_meV_per_atom": 39, "band_gap_eV": 1.78, "magnetic_order": "none"}, "notes_on_the_results": {"notes": ["In r²SCAN the valence-band top is at a point near k = (0.31, 0, 0), where G₀W₀'s band is too near its own top to tell which is higher.", "On 16 k-points, with the screening and the empty bands cut off at 100 eV, G₀W₀'s gap is an unconverged 2.59 eV. Extrapolating the mesh, from 8 and 16 points, changes that by +0.01 eV. Extrapolating the basis, by runs with harder PAW files and cutoffs of up to 260 eV on a coarser mesh, and by a remainder that is fitted to higher cutoffs in small cells, changes it by +0.47 eV. The numerical error is about ±0.08 eV, mostly from the basis.", "Spin–orbit coupling changes r²SCAN's gap by under 0.02 eV.", "The remaining notes are on the crystal's structure and ground state.", "Another structure of this formula, one from Alexandria in space group R-3, lies 19 meV per atom below the crystal."]}, "run_times": {"this_property": ["G₀W₀@r²SCAN quasiparticle energies with their ground state, 3 runs (40 atoms): from 25 s (2×2×2 k-mesh, 1,289 bands, 100 eV screening cutoff) to 59 s (16 k-points, 1,289 bands, 100 eV screening cutoff) on 16 vCPUs, summing to 1.9 min.", "G₀W₀@r²SCAN quasiparticle energies with their ground state, 2 runs (40 atoms, 1 k-point): 29 s (1,289 bands, 100 eV screening cutoff) and 78 s (1,438 bands, 105 eV screening cutoff) on 4 vCPUs (Intel Xeon).", "G₀W₀@r²SCAN quasiparticle energies with their ground state (40 atoms, 1 k-point, 4,908 bands, 260 eV screening cutoff): 55 s on 60 vCPUs (AMD EPYC).", "r²SCAN single point with band energies, 2 runs (40 atoms, 3×3×3 k-mesh, bands at 1 k-point): 10 to 18 s each on 4 vCPUs (Intel Xeon 6975P-C).", "r²SCAN+SOC single point with band energies (40 atoms, 3×3×3 k-mesh, with a search for the band edges over many further k-points): 25 s on 16 vCPUs (Intel Xeon).", "Together these used 1.7 vCPU-hours."]}}